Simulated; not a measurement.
{"formula": "La3ZrN4", "space_group": "Cmmm", "property": "optical response and colour of a metal", "method": {"name": "r²SCAN", "program": "dft", "known_error": "In our tests on 21 metals, its reflectance near 633 nm missed the measured one by 4 percentage points in the median, but by 19 to 28 in copper, TiN and AuAl₂, and in an earlier test by 38 in VN."}, "notes": ["The spectrum is that of independent particles, without local fields or spin–orbit coupling. The free electrons' damping isn't calculated, but taken as 0.1 eV. The transitions between bands are smeared by 0.1 eV, and their lifetimes, which would smooth peaks and dips, are left out.", "A reflectance is a flat surface's at normal incidence, and the colour is that of its mirror reflection in daylight. They and ε are means over polarisations. The film is free-standing and has that mean ε, and the sunlight is AM1.5G. The sphere is far smaller than the wavelength, and a value for a range is a mean over photon energy.", "r²SCAN misplaces the f levels of La, so the transitions from or to them are unreliable.", "The lowest plasmon is taken as the first energy at which ε₁ rises through zero with an ε₂ under 2, or under 5 if that zero is sharp. The strongest peak of energy loss can lie far higher."], "structure": {"cell": {"a": 7.246, "b": 10.216, "c": 3.572}, "sites": [["La", "2a", 0, 0, 0], ["La", "4f", 0.25, 0.25, 0.5], ["Zr", "2b", 0.5, 0, 0], ["N", "4h", 0.2763, 0, 0.5], ["N", "4i", 0, 0.2759, 0]], "relaxed_in": "r²SCAN", "starting_structure": "a guess, made by putting other elements into a known structure and scaling its cell"}, "values": {"unscreened_plasma_energy_of_free_electrons_eV": 4.01, "least_unscreened_plasma_energy_over_polarisations_eV": 3.82, "polarisation_of_plasmon_and_onset": "none, as they are those of the mean ε", "lowest_plasmon_eV": 1.34, "interband_onset_eV": null, "width_of_clear_window_above_plasmon_eV": 0.06, "reflectance_percent": {"450 nm": 24, "550 nm": 22, "633 nm": 18, "650 nm": 18}, "permittivity_at_633_nm": {"ε1": 4.9, "ε2": 2.8}, "interband_ε2": {"0.5 eV": 2.9, "0.75 eV": 3.0, "1 eV": 0.9, "1.25 eV": 0.55, "1.5 eV": 1.5, "2 eV": 2.6, "3 eV": 4.4, "5 eV": 5.8}, "colour_CIELAB": {"L*": 53, "a*": -4, "b*": -4, "C*": 6}, "sunlight_absorbed_by_an_opaque_piece_percent": 64, "daylight_through_a_10_nm_film_percent": 67, "width_of_hyperbolic_range_eV": 0.0, "absorption_of_a_small_sphere_in_water_um2_per_um3": {"400 to 700 nm": 9.9, "700 to 1350 nm": 20}, "mean_interband_ε2_from_800_to_2500_nm": 1.5}, "ground_state": {"method": "r²SCAN", "program": "dft", "energy_above_hull_meV_per_atom": 64, "magnetic_order": "none"}, "notes_on_the_results": {"notes": ["The free electrons' plasma energy is 4.01 eV (4.1 along a, 3.8 along b and 4.1 along c). With the transitions between bands, the lowest plasmon lies at 1.34 eV, where the mean ε₁ rises through zero and ε₂, with the free electrons' part, is 1.4. By axis, the lowest plasmons are: 1.36 eV along a, 1.29 eV along b and 1.36 eV along c.", "Up to 8 eV, the mean ε₂ of the transitions between bands has a local peak of 8.2 at 5.7 eV. It is already over 1 at 0.3 eV, the lowest energy that is looked at, so no onset is given. But it falls under 1 higher up. Counting only energies below 5 eV, it stays there longest from 0.98 eV, and that stretch ends at 1.40 eV. It stays under 1 from the plasmon up to 1.40 eV, which is a clear window of 0.06 eV, less than the transitions are smeared by.", "At 633 nm, depending on the polarisation, it reflects 17% along a, 20% along b and 17% along c, a contrast of 2 points by the unrounded values.", "Between 0.5 and 5 eV, a small sphere of it in water absorbs with its most prominent peak at 1.19 eV, where its cross-section for each volume is 82 μm² per μm³ and ε is −3.6 + 1.2i for the polarisation that absorbs most. The sphere's plasmon needs ε₁ near −3.5 and a small ε₂.", "From 1.29 eV to 1.36 eV, ε₁ is negative for one polarisation and positive for another. But to count as hyperbolic it has to be larger in size than ε₂ in both, and no such range is 0.05 eV wide. Within that stretch it comes nearest at 1.33 eV, where ε is −0.60 + 1.1i along a, 0.77 + 1.7i along b and −0.52 + 1.3i along c."]}, "run_times": {"this_property": ["r²SCAN single point with independent-particle optics (8 atoms, 432 k-points, 216-point k-mesh for the optics, 115 bands, k·p interpolation between the k-points): 60 s on 4 vCPUs (AMD EPYC)."]}}